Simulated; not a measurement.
{"formula": "Gd4C2Br3", "space_group": "Pnma", "property": "electric field gradients and quadrupole couplings", "method": {"name": "r²SCAN", "program": "dft", "known_error": "In our tests on 74 crystals, none a known magnet or with a U, 83 quadrupole couplings lay typically 10% from the measured ones, but small ones can be far off, and in four salts with nearly degenerate d orbitals Fe's Mössbauer splittings were mostly 1.6 to 3 times too large."}, "notes": ["The gradients are for atoms at rest. Vzz is the tensor's principal value of largest size. A coupling is the size of eQVzz/h, for the isotope's tabulated quadrupole moment Q (Stone, IAEA, INDC(NDS)-0833, 2021). A site's number counts its element's sites in the structure's order.", "Spin–orbit coupling is left out, which can move the gradients at and beside Gd. In our tests it moved some heavy elements' by next to nothing, and Bi's in Bi₂Se₃ by over half.", "The gradient at Gd1, Gd2, Gd3 and Gd4 is less sure than the known error says: in our tests on three metals, Gd's was 0.4 to 1.6 times the measured one.", "The gradients are those of the magnetic state, whose order, uneven filling of the orbitals or slight distortion can give a site a gradient or an asymmetry that the structure's symmetry forbids. Where it makes a site's atoms differ, the largest is given. An NQR line leaves out the hyperfine field of that order, which would split it.", "The remaining notes are on the crystal's structure and ground state.", "Without a U, r²SCAN can turn an insulating oxide or halide with moments into a metal.", "r²SCAN can choose the wrong magnetic order in a metal."], "caution": "Some of these results are doubtful; see the notes after them.", "structure": {"cell": {"a": 10.9, "b": 3.737, "c": 20.598}, "sites": [["Gd", "4c", 0.1045, 0.25, 0.1704], ["Gd", "4c", 0.1291, 0.25, 0.7559], ["Gd", "4c", 0.1313, 0.25, 0.9206], ["Gd", "4c", 0.1363, 0.25, 0.3313], ["C", "4c", 0.3713, 0.25, 0.3447], ["C", "4c", 0.3807, 0.25, 0.749], ["Br", "4c", 0.3687, 0.25, 0.142], ["Br", "4c", 0.3699, 0.25, 0.5458], ["Br", "4c", 0.3848, 0.25, 0.9452]], "relaxed_in": "r²SCAN", "starting_structure": "a measured one from the Crystallography Open Database"}, "values": {"sites": {"Gd1": {"Vzz_1e21_V_per_m2": 11.1, "asymmetry": 0.35, "isotope": "155Gd", "quadrupole_coupling_size_MHz": 340, "highest_NQR_line_MHz": 173}, "Gd2": {"Vzz_1e21_V_per_m2": -9.71, "asymmetry": 0.13, "isotope": "155Gd", "quadrupole_coupling_size_MHz": 298, "highest_NQR_line_MHz": 150}, "Gd3": {"Vzz_1e21_V_per_m2": -8.3, "asymmetry": 0.54, "isotope": "155Gd", "quadrupole_coupling_size_MHz": 255, "highest_NQR_line_MHz": 134}, "Gd4": {"Vzz_1e21_V_per_m2": 7.3, "asymmetry": 0.01, "isotope": "155Gd", "quadrupole_coupling_size_MHz": 224, "highest_NQR_line_MHz": 112}, "C1": {"Vzz_1e21_V_per_m2": 0.5, "asymmetry": 0.75}, "C2": {"Vzz_1e21_V_per_m2": 1.47, "asymmetry": 0.24}, "Br1": {"Vzz_1e21_V_per_m2": 5.81, "asymmetry": 0.95, "Vzz_axis": "towards a neighbouring Gd", "isotope": "79Br", "quadrupole_coupling_size_MHz": 43.4, "highest_NQR_line_MHz": 24.8}, "Br2": {"Vzz_1e21_V_per_m2": 9.22, "asymmetry": 0.33, "Vzz_axis": "at 64° to its shortest bond (to Gd)", "isotope": "79Br", "quadrupole_coupling_size_MHz": 68.8, "highest_NQR_line_MHz": 35.0}, "Br3": {"Vzz_1e21_V_per_m2": 4.03, "asymmetry": 0.78, "Vzz_axis": "at 47° to its shortest bond (to Gd)", "isotope": "79Br", "quadrupole_coupling_size_MHz": 30.0, "highest_NQR_line_MHz": 16.5}}}, "ground_state": {"method": "r²SCAN", "program": "dft", "energy_above_hull_meV_per_atom": 0, "magnetic_order": "antiferromagnetic", "kind_of_order_is_decided_in_this_method": false}, "notes_on_the_results": {"notes": ["By Löwdin's projections, Br1's p orbital along the axis of Vzz holds 1.73 electrons, and the two across it 1.79 each on average; Br2's p orbital along the axis of Vzz holds 1.74 electrons, and the two across it 1.81 each on average; Br3's p orbital along the axis of Vzz holds 1.76 electrons, and the two across it 1.79 each on average. These counts move charge from anions to cations, so they compare only between sites with like neighbours, and to about 0.03 electron. In our tests an imbalance of under 0.2 electron followed the gradient poorly.", "At Gd1, Gd2, Gd3, Gd4, C1 and C2, a coarser mesh of k-points may change the gradient by up to a quarter, or by 0.04 × 10²¹ V/m² where it is small.", "Where the asymmetry is near 1, Vzz's sign and axis say little.", "The remaining notes are on the crystal's structure and ground state.", "The magnetic order is undecided, since the lowest states are too close to rank with confidence."]}, "run_times": {"this_property": ["r²SCAN single point with electric field gradients, with its SCF unconverged (36 atoms, 132 k-points, spin-polarised): 52 min on 16 vCPUs (Intel Xeon).", "r²SCAN single point with electric field gradients, 2 runs (36 atoms, spin-polarised): 11 min (84 k-points) and 24 min (132 k-points) on 16 vCPUs (Intel Xeon).", "r²SCAN single point (36 atoms, 112 k-points, spin-polarised): 28 min on 16 vCPUs (Intel Xeon).", "Together these used 31 vCPU-hours."]}}